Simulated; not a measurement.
{"formula": "TiRh3", "space_group": "Pm-3m", "property": "sound speeds, the Debye temperature, and rough estimates of the thermal conductivity", "method": {"name": "Christoffel's equation for sound, starting from the crystal as relaxed in AM05", "program": "VASP 6.6.1", "run_in": "AM05", "by_quantity": ["Debye temperature, longitudinal speed of sound, transverse speed of sound: AM05, from the elastic constants"], "in_general": "The elastic constants, from strained cells in the ground state's own method, give the speeds and the Debye temperature. Cahill's model gives the conductivity of a glass, and Slack's formula a rough one for the crystal, with no scattering calculated and the anharmonicity guessed from Poisson's ratio. In our test on 51 measured crystals, with r²SCAN's elastic constants, Slack's was typically off by a factor of 2.6, either way. The ground state's own program gives the stresses. Our own scripts fit the elastic constants to them, and apply the published formulas."}, "values": {"longitudinal_sound_speed_of_a_polycrystal_in_km/s": 6.47, "shear_sound_speed_of_a_polycrystal_in_km/s": 3.66, "Debye_mean_of_the_sound_speeds_in_km/s": 4.03, "highest_sound_speed_in_any_direction_in_km/s": 6.91, "lowest_sound_speed_in_any_direction_in_km/s": 2.97, "acoustic_impedance_of_a_polycrystal_in_MRayl": 70.2, "Debye_temperature_from_the_elastic_constants_in_K": 502, "least_lattice_thermal_conductivity_at_300_K_by_Cahill's_model_in_W/(m_K)": 1.13, "lattice_thermal_conductivity_at_300_K_by_Slack's_formula_in_W/(m_K)": null}, "structure": {"cell": {"a": 3.794}, "sites": [["Ti", "1a", 0, 0, 0], ["Rh", "3c", 0, 0.5, 0.5]], "relaxed_in": "AM05", "starting_structure": "a measured one from the Crystallography Open Database"}, "notes_on_the_results": {"notes": ["Sound, from the elastic constants by VASP's AM05: in a polycrystal 6.47 km/s lengthwise and 3.66 in shear, from a bulk modulus of 261 GPa, a shear modulus of 145 GPa and a density of 10.84 g/cm³. Its acoustic impedance is 70.2 MRayl.", "The three waves' speeds in km/s are 5.98, 4.21 and 4.21 along a. Over all directions they range from 2.97 to 6.91.", "Debye temperature: 502 K, from a mean speed of 4.03 km/s, which is over the single crystal's directions and weights the slowest waves most.", "Cahill's model gives 1.13 W/(m K) at 300 K for the conductivity that its lattice would have as a glass, which is roughly the least that it could have.", "In AM05 it is a metal, whose electrons carry and scatter heat, so Slack's estimate is left out."]}, "run_times": {"this_calculation": ["The learned potential PET-OMat, finite-difference Hessian to precondition DFT's relaxation, 2 runs (4 atoms): 1 s each on 4 vCPUs (Intel Xeon).", "VASP, AM05 relaxation in a fixed cell for the elastic constants, 2 runs (4 atoms, 19×19×19 k-mesh, 1 step): 4.4 to 6.4 min each on 16 vCPUs (AMD EPYC).", "Together these used 2.9 vCPU-hours."]}}